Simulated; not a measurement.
{"formula": "Ba3MgNb2O9", "space_group": "P-3m1", "property": "surface energy and band edges", "of": {"face": "(1 0 -1 0)", "terminations": ["half a plane of BaMgO, with 2 O at 0.86 Å beneath it as cut", "half a plane of BaMgO, with 2 O at 0.86 Å beneath it as cut"]}, "method": {"name": "r²SCAN on a slab, with HSE06 for the band edges that are marked so", "program": "dft", "known_error": "In our tests on ten faces, ionisation energies were on average 0.4 eV off in HSE06 and 0.8 in r²SCAN, and up to 1.1 and 1.7 too low (MgO), and seven faces' affinities 0.3 and 0.4 eV off on average, and up to 0.9 and 1.2; the surface energy is untested."}, "notes": ["The band edges are the crystal's own, and leave out the face's states in the gap, which either side may hold.", "The cut leaves half of one plane on each side, and a face that ends in a whole plane can have very different values.", "The cut breaks 26.8 Ba–O (2.88 to 2.90 Å), 7.3 Mg–O (2.12 Å) and 2.4 Nb–O (2.10 Å) bonds per nm², for the two new faces together.", "The slab's two sides end in the same planes, but their atoms may lie differently, so its energy and stress are their means, and any pair of numbers has one for each.", "The slab is bare and stoichiometric. A learned potential (PET-OMat) chose its cut and starting positions, from which r²SCAN relaxed it, with its middle held. A reconstruction may have been missed.", "The remaining notes are on the crystal's structure and ground state.", "In a wide-gap oxide of Ti, V, Nb, Ta, Mo or W, the gap in r²SCAN is typically 0 to 15% below the measured edge of absorption, by our tests."], "caution": "Some of these results are doubtful; see the notes after them.", "structure": {"cell": {"a": 5.785, "c": 7.1}, "sites": [["Ba", "1a", 0, 0, 0], ["Ba", "2d", "1/3", "2/3", 0.3331], ["Mg", "1b", 0, 0, 0.5], ["Nb", "2d", "1/3", "2/3", 0.8212], ["O", "3e", 0.5, 0, 0], ["O", "6i", 0.1718, 0.8282, 0.6745]], "relaxed_in": "r²SCAN", "starting_structure": "a measured one from the Crystallography Open Database", "slab": {"atoms": 120, "thickness_A": 20.0, "surface_cell": {"a": 7.1, "b": 11.57, "gamma": 90.0}}}, "values": {"mean_surface_energy_J_per_m2": 1.21, "ionisation_energy_eV": [4.89, 4.89], "electron_affinity_eV": [1.59, 1.59], "ionisation_energy_hse06_eV": [5.6, 5.6], "electron_affinity_hse06_eV": [1.32, 1.32], "filled_surface_states_above_valence_top_eV": 0.11, "mean_tensile_surface_stress_averaged_over_directions_N_per_m": -0.2, "outer_atoms_move_out_from_slab_middle_A": [{"O": -0.3, "Ba": -0.1, "Mg": -0.47}, {"O": -0.3, "Ba": -0.1, "Mg": -0.47}]}, "ground_state": {"method": "r²SCAN", "program": "dft", "energy_above_hull_meV_per_atom": 0, "magnetic_order": "none"}, "notes_on_the_results": {"notes": ["Relaxing moves O atoms by up to 2.4 Å, so the values are of a face that has rearranged, and may no longer end as it was cut."]}, "run_times": {"this_property": ["The learned potential PET-OMat, first guess at the structure, which DFT may not use (15 atoms): 7 s on 4 vCPUs (Intel Xeon).", "The learned potential PET-OMat, screening and relaxations of candidate slabs, 3 runs (at most 128 atoms): from 74 s (1 face) to 8.1 min (12 faces) on 16 vCPUs (AMD EPYC), summing to 13 min.", "r²SCAN relaxation in a fixed cell, 6 runs (6 k-points, cell with vacuum): from 39 s (60 atoms, 7 steps) to 2.7 min (120 atoms, 9 steps) on 16 vCPUs (AMD EPYC), summing to 8.2 min.", "r²SCAN single point, 9 runs (cell with vacuum): from 16 s (60 atoms, 6 k-points) to 80 s (120 atoms, 6 k-points) on 16 vCPUs (AMD EPYC), summing to 7.4 min.", "r²SCAN single point, 4 runs: from 17 s (15 atoms, 72 k-points) to 41 s (60 atoms, 3 k-points, cell with vacuum) on 4 vCPUs (AMD EPYC), summing to 97 s.", "r²SCAN single point with band energies, 3 runs (cell with vacuum): from 84 s (90 atoms, 8 k-points, bands at 18 k-points) to 3.5 min (120 atoms, 6 k-points, bands at 17 k-points) on 16 vCPUs (AMD EPYC), summing to 7.5 min.", "r²SCAN single point with band energies (15 atoms, 36 k-points, bands at 1 k-point): 7 s on 4 vCPUs (AMD EPYC).", "HSE06 single point with band energies (15 atoms, 36 k-points, bands at 2 k-points): 17 s on 16 vCPUs (AMD EPYC).", "HSE06 single point, 2 runs (60 atoms, cell with vacuum): 18 min (3 k-points) and 18 min (6 k-points) on 16 vCPUs (AMD EPYC).", "HSE06 single point (90 atoms, 4 k-points, cell with vacuum): 45 min on 32 vCPUs (AMD EPYC).", "Together these used 43 vCPU-hours.", "These runs were for 3 cuts of its faces together."]}}